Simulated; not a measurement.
{"formula": "Zr5Zn4Al", "space_group": "P4/mmm", "property": "relaxed structure and formation energy", "method": {"name": "r²SCAN", "program": "dft", "known_error": "On alloys and other crystals with few anions or none in our tests, it missed measured formation enthalpies by 0.05 eV per atom and volumes by 1.5% on average. Its competing phases and elements may have used any of our builds. Put on one zero, their energies agreed within 0.13 meV per atom in nine of ten, but about one magnetic run in fifty ended in another state."}, "notes": ["A learned potential took the relaxation's first steps, and DFT finished it. No distortion of lower symmetry was looked for, except any that an order of spins or orbitals brings, so the crystal may be unstable against one.", "The hull is built from a list of measured and predicted phases of these elements, in the same method. Most of those were relaxed by a learned potential and then loosely by DFT, which in a few left the potential's cell as it was.", "In our tests the cohesive energies of 22 transition metals missed by 0.4 eV per atom on average, and a compound carries its elements' errors in proportion.", "The states at the Fermi level are averaged over about 0.1 eV.", "A label such as Zr1 counts that element's sites, in the structure's order.", "The formation energy is relative to ω-Zr (lower in r²SCAN than its usual form), hcp Zn and fcc Al.", "Our list of phases has no other structure of this formula, so none was compared."], "structure": {"cell": {"a": 3.279, "c": 17.246}, "sites": [["Zr", "1a", 0, 0, 0], ["Zr", "2g", 0, 0, 0.1961], ["Zr", "2g", 0, 0, 0.3941], ["Zn", "2h", 0.5, 0.5, 0.0978], ["Zn", "2h", 0.5, 0.5, 0.2928], ["Al", "1d", 0.5, 0.5, 0.5]], "relaxed_in": "r²SCAN", "before_relaxation": {"source": "a calculated one from the Alexandria database", "space_group": "P4/mmm", "cell": {"a": 3.262, "c": 17.709}, "sites": [["Zr", "1a", 0, 0, 0], ["Zr", "2g", 0, 0, 0.1962], ["Zr", "2g", 0, 0, 0.3946], ["Zn", "2h", 0.5, 0.5, 0.0979], ["Zn", "2h", 0.5, 0.5, 0.2936], ["Al", "1d", 0.5, 0.5, 0.5]]}}, "values": {"formation_energy_eV_per_atom": -0.332, "energy_above_hull_meV_per_atom": 39, "cohesive_energy_eV_per_atom": 4.13, "band_gap_eV": 0.0, "states_at_fermi_level_per_eV_per_atom": 0.44, "unenhanced_sommerfeld_coefficient_mJ_per_K2_per_mol_of_atoms": 1.03, "density_g_per_cm3": 6.67, "volume_Å3_per_atom": 18.55, "magnetic_order": "none", "dimensions_of_bonding": 3, "is_polar": false, "nearest_neighbours_Å": {"Zr–Zn": 2.86, "Zr–Al": 2.95}, "neighbours": {"Zr1": "8 Zn at 2.87 Å and 6 Zr (4 at 3.28 and 2 at 3.38 Å)", "Zr2": "8 Zn (4 at 2.86 and 4 at 2.87 Å) and 6 Zr (4 at 3.28, 1 at 3.38 and 1 at 3.42 Å)", "Zr3": "4 Zn at 2.90 Å, 4 Al at 2.95 Å and 6 Zr (4 at 3.28, 1 at 3.42 and 1 at 3.65 Å)", "Zn1": "8 Zr at 2.87 Å and 6 Zn (4 at 3.28, 1 at 3.36 and 1 at 3.37 Å)", "Zn2": "8 Zr (4 at 2.86 and 4 at 2.90 Å) and 5 Zn (4 at 3.28 and 1 at 3.36 Å)", "Al": "8 Zr at 2.95 Å and 4 Al at 3.28 Å"}, "shortest_distances_of_other_pairs_Å": {"Zn–Al": 3.57}, "lowest_mixture_of_other_formulas": [{"formula": "ZrZn", "space_group": "Pm-3m", "share_of_atoms": 0.667, "formation_energy_eV_per_atom": -0.322, "structure_is_from": "the Materials Project"}, {"formula": "Zr4Al3", "space_group": "P6/mmm", "share_of_atoms": 0.233, "formation_energy_eV_per_atom": -0.512, "structure_is_from": "the Materials Project"}, {"formula": "ZrZn2", "space_group": "Fd-3m", "share_of_atoms": 0.1, "formation_energy_eV_per_atom": -0.374, "structure_is_from": "the Materials Project"}], "energy_above_that_mixture_meV_per_atom": 39}, "notes_on_the_results": {"notes": ["The relaxed crystal is itself among the listed phases, one from Alexandria.", "No lower state came from starting with parallel or opposed spins."]}, "run_times": {"relaxation_and_ground_state": ["The learned potential PET-MAD, first guess at the structure, which DFT may not use (10 atoms): 11 s on 4 vCPUs (AMD EPYC).", "r²SCAN single point, 11 runs: from 9 s (10 atoms, 162 k-points, light settings) to 31 s (20 atoms, 81 k-points, spin-polarised, light settings) on 4 vCPUs (AMD EPYC), summing to 3.2 min.", "r²SCAN single point, 2 runs (20 atoms, spin-polarised, light settings): 14 s (128 k-points) and 15 s (98 k-points) on 16 vCPUs (AMD EPYC).", "r²SCAN relaxation (10 atoms, 196 k-points, 9 steps): 35 s on 4 vCPUs (AMD EPYC).", "r²SCAN relaxation, 2 runs (10 atoms): 8 s (256 k-points, 3 steps) and 13 s (484 k-points, 5 steps) on 16 vCPUs (AMD EPYC).", "r²SCAN single point with band energies (10 atoms, 288 k-points, bands at 141 k-points): 10 s on 16 vCPUs (AMD EPYC).", "Together these used 32 vCPU-minutes."]}}